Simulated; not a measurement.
{"formula": "Bi3BS6", "space_group": "Cmc2_1", "property": "band gap", "method": {"name": "HSE06, without phonons or spin–orbit coupling, but for the values that name the coupling", "program": "dft", "known_error": "In our tests on 56 compounds of Tl, Pb or Bi, HSE06 without spin–orbit coupling missed the measured gap by 0.5 eV on average, and was usually too wide."}, "notes": ["HSE06's band edges were sought on its k-mesh, at points where the ground state's bands lie at or near their edges, and where its own levels pointed to a narrower gap. So a place that symmetry doesn't fix is usually taken from those bands, and is only rough.", "The change that spin–orbit coupling makes to the gap is from HSE06 made self-consistent with it.", "In our tests on 16 gaps under 4 eV, HSE06 with the coupling was 0.2 eV narrower than measured on average, and it can be 1 eV narrower in an ionic crystal.", "Coordinates of k are in the reciprocal axes of the conventional cell."], "structure": {"cell": {"a": 10.808, "b": 13.447, "c": 6.423}, "sites": [["Bi", "4a", 0, 0.1059, 0], ["Bi", "8b", 0.1842, 0.3932, 0.0679], ["B", "4a", 0, 0.3053, 0.6242], ["S", "4a", 0, 0.2889, 0.3272], ["S", "4a", 0, 0.44, 0.734], ["S", "8b", 0.1474, 0.2451, 0.7522], ["S", "8b", 0.16, 0.0232, 0.2939]], "relaxed_in": "r²SCAN", "starting_structure": "a calculated one from the Alexandria database"}, "values": {"band_gap_eV": 1.96, "gap_type": "indirect, but nearly direct", "valence_top_at": "zone-boundary point k = (0, 1, 0)", "conduction_bottom_at": "near k = (0, 0, 0.47)", "least_direct_gap_eV": 1.99, "least_direct_gap_at": "zone-boundary point k = (0, 1, 0)", "band_gap_with_spin_orbit_eV": 1.45, "gap_type_with_spin_orbit": "indirect", "least_direct_gap_with_spin_orbit_eV": 1.51}, "ground_state": {"method": "r²SCAN", "program": "dft", "energy_above_hull_meV_per_atom": 73, "band_gap_eV": 1.58, "band_gap_with_spin_orbit_eV": 1.15, "magnetic_order": "none"}, "run_times": {"this_property": ["HSE06 single point with band energies (20 atoms, 36 k-points, bands at 8 k-points): 36 s on 32 vCPUs (AMD EPYC).", "HSE06 single point with band energies (20 atoms, 8 k-points, bands at 3 k-points): 26 s on 16 vCPUs (AMD EPYC).", "HSE06+SOC single point with band energies (20 atoms, 8 k-points, bands at 3 k-points): 98 s on 32 vCPUs (AMD EPYC).", "Together these used 78 vCPU-minutes."]}}